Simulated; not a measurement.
{"formula": "Cu2Ag3", "space_group": "C2/m", "property": "plasma frequency and Fermi velocity", "method": {"name": "r²SCAN", "program": "The DFT code and BoltzTraP2 26.3.1", "known_error": "In our tests on 28 metals, its plasma frequencies missed the measured ones by 13% in the median and were mostly too high, most of all in the magnets Fe and FeSn, at 1.7 and 2.6 times the measured."}, "notes": ["The sums over the Fermi surface are at 300 K, without spin–orbit coupling. The plasma frequency is Drude's, unscreened. All electrons are taken to have one mean free path λ, which isn't calculated. Correlations that make electrons heavier are left out."], "caution": "Some of these results are doubtful; see the notes after them.", "structure": {"cell": {"a": 9.504, "b": 2.857, "c": 11.107, "beta": 97.05}, "sites": [["Cu", "4i", 0.0136, 0, 0.3744], ["Cu", "4i", 0.3495, 0, 0.4735], ["Ag", "4i", 0.1442, 0, 0.0572], ["Ag", "4i", 0.2789, 0, 0.7132], ["Ag", "4i", 0.4321, 0, 0.171]], "relaxed_in": "r²SCAN", "starting_structure": "a calculated one from the Open Quantum Materials Database"}, "values": {"plasma_frequency_eV": 8.09, "rms_fermi_velocity_1e5_m_per_s": 11.6, "resistivity_times_mean_free_path_1e-16_ohm_m2": 9.08, "lowest_plasma_frequency_eV": 7.81, "highest_plasma_frequency_eV": 8.38, "resistivity_times_mean_free_path_along_best_axis_1e-16_ohm_m2": 8.59, "resistivity_times_mean_free_path_along_worst_axis_1e-16_ohm_m2": 9.59}, "ground_state": {"method": "r²SCAN", "program": "dft", "energy_above_hull_meV_per_atom": 58, "magnetic_order": "none"}, "notes_on_the_results": {"notes": ["The plasma frequency is 8.38 eV at 2° from a, 8.07 at 2° from the normal to the ab plane and 7.81 along b, with a root mean square of 8.09. On their own k-mesh, these sums have 0.28 states per eV and atom at the Fermi level.", "The resistivity times λ is 8.59 × 10⁻¹⁶ Ω m² at 3° from a, 9.12 along b and 9.59 at 3° from the normal to the ab plane, with a harmonic mean of 9.08.", "A check of the slopes at some points suggests that the interpolation makes the plasma frequency about 4% too low.", "The remaining notes are on the crystal's structure and ground state.", "Another structure of this formula, one from OQMD in space group P4/nmm, lies 19 meV per atom below the crystal."]}, "run_times": {"this_property": ["r²SCAN single point with band energies, 23 runs (10 atoms, 324 k-points): from 14 s (bands at 320 k-points) to 51 s (bands at 748 k-points) on 16 vCPUs, summing to 14 min.", "BoltzTraP2, band interpolation and Boltzmann transport, 4 runs (10 atoms, 8 bands): from 13 s (396 irreducible k-points) to 54 s (2,982 irreducible k-points) on 4 vCPUs (Intel Xeon), summing to 1.7 min.", "BoltzTraP2, band interpolation and Boltzmann transport (10 atoms, 8 bands, 8,236 irreducible k-points): 3.1 min on 32 vCPUs (AMD EPYC).", "Together these used 5.5 vCPU-hours."]}}